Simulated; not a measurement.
{"title": "H₂O breaking the Ge–Si dimer bond of (*Si)₂(*SiH)GeH, on Si₀.₅Ge₀.₅(100)-(2×1), with one H on each dimer atom, at site 3", "sort": "cleavage of a dimer bond", "process": "chemical etching, by neutral molecules or atoms in a vacuum, with no ions, light or solvent", "equation": "(*Si)₂(*SiH)GeH + H₂O(g) → (*Si)₂GeH(OH) + *SiH₂", "notation": "A star marks an atom that is bound to the rest of the solid, a dot a dangling bond, and (g) one molecule or atom in the gas.", "surface": "Si₀.₅Ge₀.₅(100)-(2×1), with one H on each dimer atom.", "molecules": ["H₂O, water"], "series": [{"series": "A molecule breaks one of a surface atom's bonds (the proton's relay: none; the surface: Si₀.₅Ge₀.₅(100)-(2×1), with one H on each dimer atom; the site: 3; the bond: to *SiH (a dimer bond); the atom's end groups: H; the atom's bonds to the solid: 3)", "what_changes": "the etchant", "here": "H₂O"}, {"series": "A molecule breaks one of a surface atom's bonds (the etchant: H₂O; the proton's relay: none; the surface: Si₀.₅Ge₀.₅(100)-(2×1), with one H on each dimer atom; the site: 3; the atom's end groups: H; the atom's bonds to the solid: 3; the kind of bond: one to the solid)", "what_changes": "the bond", "here": "to *SiH (a dimer bond)"}, {"series": "A molecule breaks one of a surface atom's bonds (the etchant: H₂O; the proton's relay: none; the surface: Si₀.₅Ge₀.₅(100)-(2×1), with one H on each dimer atom; the site: 3; the bond: to *SiH (a dimer bond); the atom's bonds to the solid: 3)", "what_changes": "the atom's end groups", "here": "H"}, {"series": "A molecule breaks one of a surface atom's bonds (the etchant: H₂O; the proton's relay: none; the atom's end groups: H; the atom's bonds to the solid: 3; the kind of bond: one to the solid)", "what_changes": "the surface and its site, and where an atom has unlike bonds the one that breaks", "here": "Si₀.₅Ge₀.₅(100)-(2×1), with one H on each dimer atom; site 3; (*Si)₂(*SiH)GeH; bond to *SiH (a dimer bond)"}], "method": {"slab": "The slab was cut from the bulk crystal, with 7 atomic layers and an H-capped back. The lowest 2 layers and their H are held. For this record DFT relaxed all but the 32 held atoms of the slab's 80 (Ge₂₈Si₂₈H₂₄), in a periodic cell of 11.07 by 11.07 Å at 90° (1.22 nm²) that is 27.5 Å high.", "dft": "Plane-wave PAW DFT, with a cutoff of 540 eV (around which the plane waves fade out), a 2×2 mesh of k-points shifted from Γ by 0.5 and 0.5 of a step, Gaussian smearing of 0.01 eV and a dipole correction. Each gas is one molecule in a box, at the same cutoff. Structures were converged on r²SCAN+rVV10's own forces, to 0.03 eV/Å unless a doubt says otherwise, by our optimiser, in which a learned potential only chooses the next point. Each energy is then a single point with a search for lower electronic states, magnetic ones included. The values in HSE06-D3(BJ), rev-vdW-DF2, RPBE and ωB97M-V are such single points on r²SCAN+rVV10's structures, and not those methods' own minima or saddles. RPBE has no dispersion term, so can put a state that dispersion binds, as it does a large adsorbed molecule, far too high.", "search": "Paths were searched with the potential PET-MAD (PET-MAD-S 1.6, learned from r²SCAN without spin), with D3(BJ) added. From 1 choice of reacting atoms it relaxed 112 poses with the bonds half made, tried to climb from 16 of them to saddles, and drove the bonds from 10 other starts, and found 10 paths, repeats included. 2 of the lowest paths were then tried in DFT. The record gives one that runs downhill from the gas if there is one, and otherwise the lowest, preferring those without side reactions. Each saddle has a negative curvature in DFT, and was followed down on both sides. A lower path, or another reaction altogether, may exist. Any barrier between the gas and the path's start wasn't searched for in DFT. Beside those counts, a second search from 33 new starts, with another learned potential, offered DFT one further path.", "zero_point_terms": "They are harmonic, from the vibrations of 11 atoms at and around the reacting bonds, with all the others held.", "warnings": "The optimiser's points go through the program's interface for dynamics, which can warn of a trajectory's energy whenever the search jumps to an unrelated structure. A real change of electronic state at a given structure shows against its single point, and is then listed as a doubt."}, "known_errors": ["Where 17 saddles from the same search were set against experiments, mostly for small molecules on silicon and metals, r²SCAN+rVV10's energy from the gas was off by 0.38 eV on average (70% of their mean size), and too low in 16. Against seven measured activation energies of eliminations from silanes, halodisilanes and germanes in the gas, r²SCAN+rVV10 with zero-point terms was off by 0.18 eV on average (8%), and missed our mark on the changes between like reactions (0.28 eV off, or about 100% of their mean size). On those molecules ωB97M-V (7%) and CCSD(T) (5%) met our marks. The highest step of one atom's removal didn't predict the measured activation energies of eight whole etches of Si and SiO₂, and missed our mark. Three of those, all by halogens or their atoms, had a stage for which no path to a stable product was found, and the other five were off by 0.8 eV on average (about 80%).", "In a random 44 steps with a whole barrier, a harder search from another seed moved that by a mean 0.04 eV (3%), and lowered no highest saddle by over 0.05 eV, but in two it found only a barrier 0.3 or 0.5 eV (5 or 48%) higher. Of eight with a partial or stray path, it lowered one by 1.05 eV (75% of those barriers' mean). Of 11 with no barrier, it gave a saddle in one. ", "Energies are electronic ones, extrapolated to no smearing, with no zero-point, thermal or entropy terms and no spin–orbit coupling. They hold for this slab and coverage, and the slab's size wasn't varied for this case."], "doubts": ["The alloy is one random arrangement, with each layer half Ge and every dimer Si–Ge, whereas Ge gathers at a real face."], "reacting_bonds": {"mechanism_searched": "The reacting Ge atom gains OH, and the Si atom from which it parts gains H.", "site_and_mechanism": "directly", "bonds_to_form": ["Ge50–O81", "Si53–H82"], "bonds_to_break": ["O81–H82", "Ge50–Si53"]}, "outcome": "One saddle was found on the path.", "values": [{"quantity": "barrier", "definition": "The energy of the saddle less that of the adsorbed complex. The path itself starts 0.07 eV above the latter, and no barrier between those two was calculated.", "eV": {"r²SCAN+rVV10": 1.59, "HSE06-D3(BJ)": 1.58, "rev-vdW-DF2": 1.43, "RPBE": 1.48, "ωB97M-V": 1.76}, "agreement": "The slab's 4 methods with dispersion span 0.33 eV, or 21% of r²SCAN+rVV10's value.", "zero_point_term_to_add_eV": {"r²SCAN+rVV10": -0.01}}, {"quantity": "saddle's energy from the gas", "definition": "The energy of the saddle less that of the reactants apart. It's negative where the saddle lies below the gas's level.", "eV": {"r²SCAN+rVV10": 1.33, "HSE06-D3(BJ)": 1.34, "rev-vdW-DF2": 1.21, "RPBE": 1.57, "ωB97M-V": 1.49}, "agreement": "The slab's 4 methods with dispersion agree on the sign, and span 0.28 eV, or 21% of r²SCAN+rVV10's value. RPBE, without dispersion, has the same sign as r²SCAN+rVV10.", "zero_point_term_to_add_eV": {"r²SCAN+rVV10": 0.04}}, {"quantity": "reverse barrier", "definition": "The energy of the saddle less that of the path's end.", "eV": {"r²SCAN+rVV10": 1.35, "HSE06-D3(BJ)": 1.26, "rev-vdW-DF2": 1.17, "RPBE": 1.15, "ωB97M-V": 1.54}, "agreement": "The slab's 4 methods with dispersion span 0.37 eV, or 27% of r²SCAN+rVV10's value.", "zero_point_term_to_add_eV": {"r²SCAN+rVV10": 0.05}}, {"quantity": "largest rise", "definition": "Each method's own largest rise from one state to a later one, between the reactants and the products, among the states that it calculated. In r²SCAN+rVV10 it's from the adsorbed complex to the saddle.", "eV": {"r²SCAN+rVV10": 1.59, "HSE06-D3(BJ)": 1.58, "rev-vdW-DF2": 1.43, "RPBE": 1.57, "ωB97M-V": 1.76}, "agreement": "The slab's 4 methods with dispersion span 0.33 eV, or 21% of r²SCAN+rVV10's value.", "zero_point_term_to_add_eV": {"r²SCAN+rVV10": -0.01}}, {"quantity": "adsorption energy", "definition": "The energy of the adsorbed complex less that of the reactants apart. It's negative where the gas binds, before it reacts. Only places near the reacting sites were searched.", "eV": {"r²SCAN+rVV10": -0.26, "HSE06-D3(BJ)": -0.24, "rev-vdW-DF2": -0.22, "RPBE": 0.09, "ωB97M-V": -0.27}, "agreement": "The slab's 4 methods with dispersion agree on the sign, and span 0.05 eV, or 19% of r²SCAN+rVV10's value. RPBE, without dispersion, has the opposite sign to r²SCAN+rVV10.", "zero_point_term_to_add_eV": {"r²SCAN+rVV10": 0.05}}, {"quantity": "reaction energy", "definition": "The energy of the path's end less that of the reactants apart. It's negative where the step releases energy. The product is the minimum in which this path ends, and may not be the lowest.", "eV": {"r²SCAN+rVV10": -0.01, "HSE06-D3(BJ)": 0.08, "rev-vdW-DF2": 0.04, "RPBE": 0.42, "ωB97M-V": -0.05}, "agreement": "The slab's 4 methods with dispersion disagree on the sign, and span 0.13 eV.", "zero_point_term_to_add_eV": {"r²SCAN+rVV10": -0.01}}, {"quantity": "reaction energy to the lowest product found", "definition": "The same equation's energy, to the lowest product found, which was built from another form of it by exchanging the places of unlike groups on one or two atoms, and relaxed by DFT. No path to that product was calculated. This case's series take this value. Its route or site: directly. In it Ge50 is bonded to H74, O81, Si47 and Si42; Si53 is bonded to H82, H77, Ge46 and Ge45; O81 is bonded to H83 and Ge50; H82 is bonded to Si53.", "eV": {"r²SCAN+rVV10": -0.13, "HSE06-D3(BJ)": -0.01, "rev-vdW-DF2": -0.06, "RPBE": 0.41, "ωB97M-V": -0.18}, "agreement": "The slab's 4 methods with dispersion agree on the sign, and span 0.17 eV, or 131% of r²SCAN+rVV10's value. RPBE, without dispersion, has the opposite sign to r²SCAN+rVV10."}], "rate_constants": {"about": "log₁₀ of rates in s⁻¹ over one saddle at one site, by harmonic transition-state theory. Each takes its method's energies, and r²SCAN+rVV10's quantum vibrations of the atoms that the zero-point terms cover, with those under 50 cm⁻¹ raised to that. The spread is that of the methods with dispersion. It isn't the whole error, since tunnelling, other paths, anharmonic motion and the other atoms' entropy are left out. None is given where a barrier is too low for the theory, or from a molecule that the method binds by under 3kT. They haven't been checked against measurements, and aren't rates of growth or etching.", "tables": [{"of": "From the gas over the saddle. It's for a free site and an ideal gas at 1 Torr, and holds while adsorbed molecules mostly desorb again. None is given where they would mostly fill the site.", "rates": [{"celsius": 25, "log10_per_second": {"r²SCAN+rVV10": -20.1, "HSE06-D3(BJ)": -20.3, "rev-vdW-DF2": -18.0, "RPBE": -24.1, "ωB97M-V": -22.8}, "spread_in_decades": 4.8}, {"celsius": 250, "log10_per_second": {"r²SCAN+rVV10": -10.2, "HSE06-D3(BJ)": -10.3, "rev-vdW-DF2": -9.0, "RPBE": -12.5, "ωB97M-V": -11.7}, "spread_in_decades": 2.7}, {"celsius": 600, "log10_per_second": {"r²SCAN+rVV10": -4.8, "HSE06-D3(BJ)": -4.9, "rev-vdW-DF2": -4.1, "RPBE": -6.2, "ωB97M-V": -5.7}, "spread_in_decades": 1.6}]}, {"of": "From the adsorbed complex over the saddle. The molecule can desorb instead, so this doesn't rank gases by how readily they react.", "rates": [{"celsius": 25, "log10_per_second": {"r²SCAN+rVV10": -14.5, "HSE06-D3(BJ)": -14.3, "rev-vdW-DF2": -11.8, "RPBE": null, "ωB97M-V": -17.3}, "spread_in_decades": 5.5}, {"celsius": 250, "log10_per_second": {"r²SCAN+rVV10": -3.2, "HSE06-D3(BJ)": -3.1, "rev-vdW-DF2": -1.6, "RPBE": null, "ωB97M-V": -4.8}, "spread_in_decades": 3.2}]}, {"of": "Backwards from the path's end over the saddle.", "rates": [{"celsius": 25, "log10_per_second": {"r²SCAN+rVV10": -11.1, "HSE06-D3(BJ)": -9.7, "rev-vdW-DF2": -8.2, "RPBE": -7.8, "ωB97M-V": -14.4}, "spread_in_decades": 6.2}, {"celsius": 250, "log10_per_second": {"r²SCAN+rVV10": -0.9, "HSE06-D3(BJ)": -0.1, "rev-vdW-DF2": 0.7, "RPBE": 0.9, "ωB97M-V": -2.8}, "spread_in_decades": 3.5}, {"celsius": 600, "log10_per_second": {"r²SCAN+rVV10": 4.4, "HSE06-D3(BJ)": 4.9, "rev-vdW-DF2": 5.4, "RPBE": 5.6, "ωB97M-V": 3.3}, "spread_in_decades": 2.1}]}]}, "states": {"about": "All of these are r²SCAN+rVV10's, unless a key names another method. An atom's number is its place in the cell, and a bonded neighbour is any atom within about 1.3 times the sum of the covalent radii, which at a saddle can be a mere contact. Energies count from the surface before the step, with any arriving gas far away. An imaginary wavenumber is from DFT's curvature along a direction that the optimiser's model gave, so its size is a lower limit. Stiff vibrations are the harmonic ones above 1300 cm⁻¹, of the atoms around the reacting bonds alone. Bader's charges are left out where their basins were doubtful, and on a slab with covalent bonds between like atoms, where their signs can mislead. Löwdin's are on another scale, and are too positive by the electrons that their orbitals miss, as their mean shows. A slab's gap and edges are those of the whole thin slab at its k-points, surface states and underside included, so they aren't the material's own. Those points omit Γ, so they can overstate even the slab's gap, and serve only to compare states. Where a molecule has no bound empty level, its LUMO is a state of its box. The dipole is the whole cell's, and is positive where its positive end is on top.", "in_order": [{"state": "the surface before the step", "is": "a minimum", "lengths_Å": {"Ge50–Si53": 2.44}, "stiff_vibrations_per_cm": [2062, 2161], "bonded_neighbours_Å": {"Ge50": "H74 1.54, Si47 2.40, Si42 2.41, Si53 2.44", "Si53": "H77 1.49, Ge46 2.38, Ge45 2.39, Ge50 2.44"}, "loewdin_charges_e": {"Ge50": 0.02, "Si53": 0.23, "mean of all atoms": 0.03}, "gap_eV": {"r²SCAN+rVV10": 1.68, "HSE06-D3(BJ)": 2.07}, "band_edges_from_the_vacuum_eV": {"r²SCAN+rVV10": {"highest_filled": -5.06, "lowest_empty": -3.38}, "HSE06-D3(BJ)": {"highest_filled": -5.27, "lowest_empty": -3.2}}, "dipole_e_Å": 0.01}, {"state": "the arriving gas", "is": "a molecule of H₂O", "lengths_Å": {"O81–H82": 0.96}, "stiff_vibrations_per_cm": [1642, 3811, 3913], "bonded_neighbours_Å": {"O81": "H82 0.96, H83 0.96", "H82": "O81 0.96"}, "loewdin_charges_e": {"O81": -0.73, "H82": 0.43, "mean of all atoms": 0.04}, "homo_lumo_gap_eV": {"r²SCAN+rVV10": 7.22, "HSE06-D3(BJ)": 7.97}}, {"state": "the adsorbed complex", "is": "a minimum off the path, the lowest that was found with the gas whole, which may lie at another site", "energy_eV": -0.26, "lengths_Å": {"O81–H82": 0.96, "O81–Ge44": 3.28, "H83–H79": 2.1}, "stiff_vibrations_per_cm": [1635, 2011, 2159, 3751, 3844], "bonded_neighbours_Å": {"Ge44": "Si51 2.39, Ge52 2.44, Ge36 2.44, Ge39 2.46", "H79": "Si55 1.50", "O81": "H82 0.96, H83 0.96", "H82": "O81 0.96", "H83": "O81 0.96"}, "loewdin_charges_e": {"Ge44": 0.02, "H79": -0.08, "O81": -0.7, "H82": 0.41, "H83": 0.41, "mean of all atoms": 0.03}, "gap_eV": {"r²SCAN+rVV10": 1.67, "HSE06-D3(BJ)": 2.06}, "dipole_e_Å": 0.07}, {"state": "the path's start", "is": "a minimum", "energy_eV": -0.18, "lengths_Å": {"Ge50–O81": 3.38, "Si53–H82": 3.54, "O81–H82": 0.96, "Ge50–Si53": 2.44}}, {"state": "the saddle", "is": "a saddle", "energy_eV": 1.33, "lengths_Å": {"Ge50–O81": 2.17, "Si53–H82": 2.29, "O81–H82": 1.0, "Ge50–Si53": 3.23}, "angles_deg": {"H82–O81–Ge50": 94, "Si53–Ge50–O81": 69, "O81–H82–Si53": 147, "Ge50–Si53–H82": 49}, "imaginary_wavenumber_per_cm": 181, "stiff_vibrations_per_cm": [1525, 1970, 2065, 3071, 3715], "bonded_neighbours_Å": {"Ge50": "H74 1.56, O81 2.17, Si42 2.39, Si47 2.39", "Si53": "H77 1.51, Ge46 2.38, Ge45 2.38", "O81": "H83 0.97, H82 1.00, Ge50 2.17", "H82": "O81 1.00"}, "loewdin_charges_e": {"Ge50": 0.29, "Si53": -0.07, "O81": -0.6, "H82": 0.37, "mean of all atoms": 0.03}, "gap_eV": {"r²SCAN+rVV10": 1.62, "HSE06-D3(BJ)": 2.03}, "dipole_e_Å": 0.19}, {"state": "the path's end", "is": "a minimum", "energy_eV": -0.01, "lengths_Å": {"Ge50–O81": 1.8, "Si53–H82": 1.48, "O81–H82": 2.42, "Ge50–Si53": 4.31}, "stiff_vibrations_per_cm": [2018, 2168, 2236, 3819], "bonded_neighbours_Å": {"Ge50": "H74 1.55, O81 1.80, Si47 2.39, Si42 2.41", "Si53": "H82 1.48, H77 1.49, Ge46 2.38, Ge45 2.38", "O81": "H83 0.96, Ge50 1.80", "H82": "Si53 1.48"}, "loewdin_charges_e": {"Ge50": 0.54, "Si53": 0.32, "O81": -0.73, "H82": -0.03, "mean of all atoms": 0.03}, "gap_eV": {"r²SCAN+rVV10": 1.7, "HSE06-D3(BJ)": 2.1}, "dipole_e_Å": 0.04}]}, "structures": {"about": "Positions in Å of the reacting groups and the atoms that hold them, with the vacuum along +z. The minima and saddles are r²SCAN+rVV10's. The slab is periodic in its plane, so two bonded atoms may be printed a cell apart.", "the path's start": "Si42 7.00 6.85 13.86; Ge45 9.64 4.25 13.87; Ge46 12.35 6.98 13.92; Si47 9.78 9.60 13.91; Ge50 8.81 7.79 15.14; Si53 10.53 6.06 15.15; H74 8.38 8.20 16.56; H77 10.92 5.66 16.53; O81 8.36 5.66 17.72; H82 8.63 4.74 17.82; H83 7.40 5.62 17.67", "the saddle": "Si42 6.95 6.81 13.80; Ge45 9.68 4.26 13.88; Ge46 12.33 6.95 13.97; Si47 9.82 9.65 13.89; Ge50 8.32 8.25 15.12; Si53 10.60 5.97 15.27; H74 7.35 9.22 15.85; H77 11.31 5.23 16.37; O81 8.59 7.54 17.15; H82 9.23 6.81 16.89; H83 7.78 7.12 17.47", "the path's end": "Si42 6.95 6.86 13.85; Ge45 9.67 4.20 13.86; Ge46 12.38 6.95 13.94; Si47 9.77 9.67 13.92; Ge50 8.14 8.47 15.18; Si53 11.17 5.41 15.27; H74 7.07 9.48 15.65; H77 12.16 4.41 15.77; O81 8.88 7.82 16.68; H82 10.48 6.02 16.43; H83 8.20 7.58 17.33"}, "run_times": ["search for the step's paths with the learned potential PET-MAD and D3(BJ) (83 atoms): 1,272 s on 16 vCPUs (AMD EPYC).", "starts for a second search with the learned potential PET-MAD and D3(BJ) (83 atoms): 209 s on 8 vCPUs (Intel Xeon).", "searches for saddles and their ends with a learned potential, and not DFT (83 atoms): 35 s on one shared H100.", "single points on a second search's paths with the learned potential PET-MAD and D3(BJ) (83 atoms): 30 s on 4 vCPUs (AMD EPYC).", "r²SCAN+rVV10 relaxation, with the learned potential PET-MAD choosing the steps, 6 runs (80 to 83 atoms): 45 to 109 s each on 16 vCPUs (AMD EPYC, AMD EPYC 9755).", "r²SCAN+rVV10 single point, with a search for lower electronic states, 9 runs (80 to 83 atoms): 78 to 269 s each on 16 vCPUs (AMD EPYC, Intel Xeon, Intel Xeon Platinum 8259CL).", "r²SCAN+rVV10 relaxation of a molecule in the DFT code, with the learned potential PET-MAD choosing the steps (3 atoms): 9 s on 8 vCPUs (AMD EPYC).", "r²SCAN+rVV10 single point of a molecule in the DFT code, with a search for lower electronic states (3 atoms): 13 s on 8 vCPUs (AMD EPYC).", "r²SCAN+rVV10 search for saddles and their ends in the DFT code, with the learned potential PET-MAD choosing the steps (83 atoms): 1,011 s on 16 vCPUs (Intel Xeon).", "rev-vdW-DF2 single point, with a search for lower electronic states, 2 runs (80 to 83 atoms): 81 to 120 s each on 16 vCPUs (AMD EPYC 9755, Intel Xeon).", "RPBE single point, with a search for lower electronic states, 2 runs (80 to 83 atoms): 84 to 194 s each on 16 vCPUs (AMD EPYC, Intel Xeon Platinum 8259CL).", "HSE06-D3(BJ) single point, with a search for lower electronic states (83 atoms): 19 s on one H100.", "ωB97M-V single point, with a search for lower electronic states (83 atoms): 46 s on one H100.", "rev-vdW-DF2 single point of a molecule in the DFT code, with a search for lower electronic states (3 atoms): 9 s on 8 vCPUs (AMD EPYC).", "RPBE single point of a molecule in the DFT code, with a search for lower electronic states (3 atoms): 6 s on 8 vCPUs (AMD EPYC).", "HSE06-D3(BJ) single point of a molecule in the DFT code, with a search for lower electronic states (3 atoms): 11 s on 8 vCPUs (AMD EPYC).", "ωB97M-V single point of a molecule in the DFT code, with a search for lower electronic states (3 atoms): 30 s on 8 vCPUs (AMD EPYC).", "HSE06-D3(BJ) single point, with a search for lower electronic states (80 atoms): 16 s on one H200.", "ωB97M-V single point, with a search for lower electronic states (80 atoms): 46 s on one H200.", "rev-vdW-DF2 single points on 3 structures in the DFT code, with a search for lower electronic states (83 atoms): 256 s on 16 vCPUs (Intel Xeon).", "RPBE single points on 3 structures in the DFT code, with a search for lower electronic states (83 atoms): 205 s on 16 vCPUs (AMD EPYC).", "HSE06-D3(BJ) single points on 3 structures in the DFT code, with a search for lower electronic states (83 atoms): 52 s on one H200.", "ωB97M-V single points on 3 structures in the DFT code, with a search for lower electronic states (83 atoms): 129 s on one H200.", "r²SCAN+rVV10 force constants by finite differences in the DFT code, 4 runs (80 to 83 atoms): 755 to 910 s each on 16 vCPUs (AMD EPYC).", "r²SCAN+rVV10 force constants by finite differences in the DFT code (3 atoms): 32 s on 8 vCPUs (AMD EPYC)."]}